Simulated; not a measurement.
{"formula": "Fe4Co8GaSi3", "space_group": "R-3m", "property": "plasma frequency and Fermi velocity", "method": {"name": "r²SCAN", "program": "The DFT code and BoltzTraP2 26.3.1", "known_error": "In our tests on 28 metals, its plasma frequencies missed the measured ones by 13% in the median and were mostly too high, most of all in the magnets Fe and FeSn, at 1.7 and 2.6 times the measured."}, "notes": ["BoltzTraP2 interpolated the bands from 2475 irreducible k-points. The sums over the Fermi surface are at 300 K, without spin–orbit coupling. The plasma frequency is Drude's, unscreened. All electrons are taken to have one mean free path λ, which isn't calculated. Correlations that make electrons heavier are left out.", "These are the figures of the magnetic order that is given, and can change much with that order.", "The remaining notes are on the crystal's structure and ground state.", "r²SCAN can give a metal moments that are too large, or that the real one lacks, and can choose the wrong order."], "values": {"plasma_frequency_eV": 5.66, "rms_fermi_velocity_1e5_m_per_s": 9.48, "resistivity_times_mean_free_path_1e-16_ohm_m2": 14.8, "lowest_plasma_frequency_eV": 5.16, "highest_plasma_frequency_eV": 5.9, "resistivity_times_mean_free_path_along_best_axis_1e-16_ohm_m2": 13.4, "resistivity_times_mean_free_path_along_worst_axis_1e-16_ohm_m2": 18.5, "spin_polarisation_of_current_percent": 100}, "structure": {"cell": {"a": 3.971, "c": 38.906}, "sites": [["Fe", "6c", 0, 0, 0.1253], ["Fe", "6c", 0, 0, 0.3751], ["Co", "6c", 0, 0, 0.0643], ["Co", "6c", 0, 0, 0.1875], ["Co", "6c", 0, 0, 0.311], ["Co", "6c", 0, 0, 0.4381], ["Ga", "3a", 0, 0, 0], ["Si", "3b", 0, 0, 0.5], ["Si", "6c", 0, 0, 0.2498]], "relaxed_in": "r²SCAN", "starting_structure": "a calculated one from the Materials Project"}, "ground_state": {"method": "r²SCAN", "program": "dft", "energy_above_hull_meV_per_atom": 0, "magnetic_order": "ferromagnetic"}, "notes_on_the_results": {"notes": ["The plasma frequency is 5.90 eV in the ab plane and 5.16 along c, with a root mean square of 5.66.", "The resistivity times λ is 13.4 × 10⁻¹⁶ Ω m² in the ab plane and 18.5 along c, with a harmonic mean of 14.8.", "The mean plasma frequency is 5.66 eV for the majority spin and 0.01 eV for the minority spin, which add in squares. In these sums the two spins have 0.15 and 0.00 states per eV and atom. With one relaxation time, the current's spin polarisation is 100%, in favour of the majority spin."]}, "run_times": {"this_property": ["r²SCAN single point with band energies, 25 runs (16 atoms, 1,352 k-points, spin-polarised): from 40 s (bands at 49 k-points) to 3.3 min (bands at 246 k-points) on 16 vCPUs, summing to 27 min.", "BoltzTraP2, band interpolation and Boltzmann transport, 5 runs (16 atoms, 15 bands): from 16 s (49 irreducible k-points) to 55 s (2,475 irreducible k-points) on 4 vCPUs (AMD EPYC), summing to 2.6 min.", "Together these used 7.5 vCPU-hours."]}}